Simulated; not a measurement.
{"formula": "ZnSnO3", "space_group": "Pnma", "property": "band gap under pressure", "method": {"name": "r²SCAN, from cells of slightly less and more volume with the shape and atoms relaxed, at 0 K", "program": "dft", "known_error": "In our tests of r²SCAN on nine mostly stiff crystals without moments, the gap's dE/d ln V was on average 1.0 eV from the measured one and its dE/dP 7 meV per GPa, though a soft crystal's error per GPa can be many times that."}, "notes": ["The slopes leave out spin–orbit coupling, which can change them.", "The remaining notes are on the crystal's structure and ground state.", "The gap of an oxide of Zn, Cd, In or tetravalent Sn in r²SCAN is often half the real one."], "caution": "The crystal's structure or ground state is in some doubt; see the notes after the results.", "values": {"gap_slope_with_pressure_meV_per_GPa": 39.5, "gap_slope_with_log_volume_eV": -7.64, "least_direct_gap_slope_with_log_volume_eV": -7.4, "hydrostatic_bulk_modulus_GPa": 193}, "structure": {"cell": {"a": 5.323, "b": 7.809, "c": 5.292}, "sites": [["Zn", "4c", 0.0293, 0.25, 0.4927], ["Sn", "4a", 0, 0, 0], ["O", "4c", 0.4077, 0.25, 0.3735], ["O", "8d", 0.1727, 0.5701, 0.3317]], "relaxed_in": "r²SCAN", "starting_structure": "a calculated one from the Open Quantum Materials Database"}, "ground_state": {"method": "r²SCAN", "program": "dft", "energy_above_hull_meV_per_atom": 73, "band_gap_eV": 2.03, "band_gap_with_spin_orbit_eV": 2.03, "magnetic_order": "none"}, "notes_on_the_results": {"notes": ["With 2% less and more volume (steps of 0.02 in ln V), and the shape and atoms relaxed, the pressure changes by +4.05 and −3.69 GPa, which is a bulk modulus of 193 GPa. Each 1% of volume changes a by 0.28%, b by 0.39% and c by 0.33%.", "The r²SCAN gap changes by +154 meV when squeezed and by −152 meV when stretched, so dE/d ln V is −7.64 eV and dE/dP is 39.5 meV per GPa.", "The least direct gap changes by +150 meV when squeezed and by −146 meV when stretched, so its dE/d ln V is −7.40 eV and its dE/dP is 38.2 meV per GPa.", "The remaining notes are on the crystal's structure and ground state.", "Another structure of this formula, one from the Materials Project in space group R3c, lies 41 meV per atom below the crystal."]}, "run_times": {"this_property": ["r²SCAN relaxation in a fixed cell, 6 runs (20 atoms, 200 k-points): from 9 s (1 step) to 16 s (4 steps) on 16 vCPUs, summing to 76 s.", "r²SCAN single point with band energies, 3 runs (20 atoms, 36 k-points, bands at 54 k-points): 5 to 7 s each on 16 vCPUs (AMD EPYC), summing to 17 s.", "Together these used 25 vCPU-minutes."]}}